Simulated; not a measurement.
{"formula": "BaAgScTe2Se", "space_group": "Cmcm", "property": "orbital make-up of the electronic states", "method": {"name": "r²SCAN+rVV10, with Löwdin's projections of the states", "program": "our DFT code", "known_error": "In our tests on 61 crystals, our DFT code and VASP agreed within 0.05 eV on a centre and 1 point on a share nine times in ten, but another choice of orbitals often changes a share by 10 to 60% of itself, and typically moves a centre by 0.1 eV, or by 0.3 for an early metal's d and 0.7 for a metal's p."}, "notes": ["Our DFT code projects the states on free atoms' orbitals, made orthogonal by Löwdin's method, and our own script averages over energy, so counts and shares are approximate.", "A shell's centre is the mean energy of the middle 80% of its filled states, over all its element's atoms, and its marks are the means around their 10% and 90% points. Its count includes its share of the bonds, so a formally empty shell has one too.", "Energies are from the valence-band top, and states are counted down to −12 eV, or −17 for Ba 5p, Sc 3d, Te 5s, Te 5p and Se 4p. A shell may have gaps between its marks, so its centre is a mean and needn't be a level. Weight in a distant band can pull a mark far out, and the centre too.", "The shares of the highest filled and the lowest empty state are means over any states that are degenerate with them. Those within 0.3 eV can differ, since a flatter band nearby can outweigh that state.", "The rest of the states lies in shells that aren't named, such as most elements' outer s, or in no orbital, as between the atoms. Most metals' empty p shells aren't projected on, so their neighbours' counts and shares take in part of that weight.", "The empty d shell of Ba is projected on for the shares, and not for the counts.", "The d shells of Ba and Sc are wide enough to take in part of the neighbours' states, so their weight in the filled states can be too high.", "These states are calculated without spin–orbit coupling, which would split Ba 5p, Se 4p and Te 5p.", "The remaining notes are on the crystal's structure and ground state.", "r²SCAN+rVV10 puts Cu's and Ag's filled d levels too high, so such a compound's gap is typically 0.6 to 1.1 eV too narrow, and can close.", "With spin–orbit coupling a gap in r²SCAN+rVV10 is usually too narrow, so it needn't be nearer the real one than the gap without."], "values": {"filled_shells": {"Ag 4d": {"electrons_per_atom": 9.8, "centre_eV": -4.38, "lower_mark_eV": -5.0, "upper_mark_eV": -2.2}, "Ba 5p": {"electrons_per_atom": 6.0, "centre_eV": -13.44, "lower_mark_eV": -13.9, "upper_mark_eV": -12.5}, "Sc 3d": {"electrons_per_atom": 1.6, "centre_eV": -2.44, "lower_mark_eV": null, "upper_mark_eV": -1.1}, "Te 5s": {"electrons_per_atom": 1.8, "centre_eV": -10.86, "lower_mark_eV": -11.4, "upper_mark_eV": -9.2}, "Te 5p": {"electrons_per_atom": 5.0, "centre_eV": -2.34, "lower_mark_eV": -4.4, "upper_mark_eV": -0.9}, "Se 4p": {"electrons_per_atom": 5.0, "centre_eV": -2.95, "lower_mark_eV": -5.0, "upper_mark_eV": -1.0}}, "shares_within_0.3_eV_of_the_valence_band_top_percent": {"Te 5p": 53, "Se 4p": 30, "Ag 4d": 11, "Sc 3d": 3, "Ba 5d": 2, "the rest": 2}, "shares_within_0.3_eV_of_the_conduction_band_bottom_percent": {"Sc 3d": 68, "Ba 5d": 16, "Te 5p": 5, "Se 4p": 2, "Ag 4d": 1, "the rest": 7}, "shares_of_the_highest_filled_state_percent": {"Te 5p": 52, "Se 4p": 35, "Ag 4d": 12, "the rest": 2}, "shares_of_the_lowest_empty_state_percent": {"Sc 3d": 62, "Ba 5d": 23, "Ag 4d": 2, "Te 5p": 2, "Se 4p": 2, "the rest": 9}}, "structure": {"cell": {"a": 4.347, "b": 14.564, "c": 10.768}, "sites": [["Ag", "4c", 0, 0.472, 0.25], ["Ba", "4c", 0, 0.7425, 0.25], ["Sc", "4a", 0, 0, 0], ["Te", "8f", 0, 0.3635, 0.0432], ["Se", "4c", 0, 0.0722, 0.25]], "relaxed_in": "r²SCAN+rVV10", "starting_structure": "a calculated one from the Open Quantum Materials Database"}, "ground_state": {"method": "r²SCAN+rVV10", "program": "our DFT code", "energy_above_hull_meV_per_atom": 46, "magnetic_order": "none"}, "notes_on_the_results": {"notes": ["Part of Sc 3d lies far down, among the s bands, which pull its lower mark down to −7.0 eV, so that isn't given as a value.", "The highest energy at which Ba 5p holds most of the states is −13.23 eV, and the next band begins 0.30 eV above that."]}, "run_times": {"this_property": ["Our DFT code, r²SCAN+rVV10 single point with density of states, 2 runs (12 atoms, 147 k-points, 1,014-point k-mesh for the density of states): 48 to 58 s each on 16 vCPUs (AMD EPYC).", "Of these, the runs added for the analysis of the shells (methods run: r²SCAN+rVV10) used 13 vCPU-minutes.", "Of these, the runs added for the analysis of the band edges (methods run: r²SCAN+rVV10) used 15 vCPU-minutes.", "A calculation may also rest on runs that weren't added for it."]}}